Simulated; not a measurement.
{"film": "amorphous In–Si oxide (In:Si = 5:1)", "defect": "an oxygen vacancy", "series": "Oxygen vacancies in amorphous In–Si oxide (In:Si = 5:1), from site to site", "method": "Plane-wave PAW DFT in our DFT code, at the one k-point (¼, ¼, ¼) and at the film's own fixed lattice. r²SCAN found the structures, with the middle of a smooth cutoff at 330 eV in the searches and then at 540 eV. HSE06, DD-PBE0 and HISS are single points at those structures, at 510 eV. DD-PBE0 has 1/ε∞ = 0.274 of exact exchange, by the film's calculated ε∞, and HISS is a double range-separated hybrid. An even number of electrons was relaxed without spin, and then tested for a lower magnetic state in r²SCAN, but in the hybrids only at saddles with a narrow gap. \"HSE06, relaxed\" is no single point, but has each structure converged again in HSE06. At each charge DFT relaxed starting structures about the site, and for a full shell that stayed there a learned potential proposed more. The lowest form at the site was taken, which needn't be the lowest in the cell. Where hops were searched, it then settled, step by step, into any lower minimum that it reaches with its electrons kept, either over less than 0.2 eV or, if that minimum is no hop away, by a way no higher than its lowest hop. Values are for the settled form unless they say otherwise. A vacancy lies at that O site of the perfect film which is left over when all O are matched to those by the least movement, so it can move while trapped electrons stay on some of the same metals. An ionised one often settles at another site, and its main level then includes that move. Annealing, which wasn't done, would let an ionised one find lower sites and the glass close up further about it, and so raise its levels. Where no other start held two electrons, some moved metals or an O by 1 to 3 Å to make room for them, and how fast such a form arises is unknown. A formation energy has the Fermi level at the conduction edge, counts O from ½O₂ and H from ½H₂ at rest, and has Kumagai and Oba's correction for a charge's images. A level (q/q′) is the Fermi level at which those charges tie. Levels are counted from the same method's conduction edge in the perfect cell, with its atoms at rest, so a negative one is in the gap and a positive one in the band. That edge is at Γ, from a 2×2×2 mesh. Electrons that spread over more than a quarter of the atoms are the band's, and give no value. Atoms' shares and charges, lengths and harmonic wavenumbers are r²SCAN's. A free energy adds the ideal gas and three modes for each atom that comes or goes, and no other change in the film's vibrations or edges. To see whether the glass itself had relaxed, each full shell's form was undone, with any missing O put back in the best of up to 25 holes. A form one hop away wasn't, and may include such a gain. It's the end of one of the lowest few hops, and others may end lower. A metal counts as bonded to O and to H within 2.65 and 2.45 Å for In and 2.15 and 1.95 Å for Si. A bond to O is broken or made if it passes that by 0.15 Å on both sides. Coordinates are in Å from the O, the vacant site, the H or the middle of two H.", "film's_making": "The film is modelled by 6 cubic and periodic cells of 155 atoms, with no surface and no hydrogen of their own. They're fully oxidised (In at +3, Si at +4), so no cation dopes them, and they have no carriers. A learned potential cooled each from a melt, at 30 K/ps from 1,900 to 700 K, at no pressure. Its cations began mixed at random, and cells so small can't show whether they would separate. r²SCAN relaxed the cells to zero pressure, though a cube keeps a shear stress, mostly of 1 to 2 GPa, and aged them: it put a vacancy (neutral, and +2) or a proton at each O, or a hydride beside each metal atom, relaxed, undid that and relaxed again, and kept forms that were over 0.04 eV lower with no O–O or metal–metal bond. A wider search can still find lower ones. A sputtered or ALD film isn't made so, and its structure may differ.", "known_errors": "A random sample of defects was repeated, across some tens of amorphous oxides of In or Sn with various other cations. At the same structures, 34 r²SCAN levels differed in VASP by 0.03 eV, and 70 formation energies by 0.05 (root mean squares; 2 and 4% of the gap). From each method's conduction edge, 136 levels lay on average 0.53 eV higher in r²SCAN than in the RPA with G₀W₀'s edge, and 0.38 higher in HSE06 (20 and 14% of G₀W₀'s gap). DD-PBE0's and HISS's differed from the RPA's by 2 and 4% of it (root mean squares), though their gaps are 19 and 23% wider. None of those was a one-electron level, or that of a hydroxyl's own search. The following tests are of the same methods in amorphous In–Ga–Zn oxides, and not in this film. At 34 sites r²SCAN's search was repeated with twice the effort and another seed. Of their 60 forms, 49 kept their energy within 0.05 eV. Seven came out lower, by up to 0.4 eV (about 30% of r²SCAN's gap), and four higher, by up to 0.75. Forms in five compositions were relaxed again in cells eight times as large, in r²SCAN at the lower cutoff and with no new search. Some bare vacancies then gave their electrons to the band, and fell by 0.4 to 1.5 eV (30% of r²SCAN's gap or more), so the small cell can hold forms that a film wouldn't. They were all three neutral ones whose filled level lay within 0.3 eV of the conduction edge, three of 13 from there to 0.7, and seven of nine at +1 within 0.6, but none of 13 deeper forms. With electrons kept at the defect, 39 levels moved by 0.05 eV (root mean square; 4% of that gap), and 81 formation energies by 0.06, but 20 others, in which more than five atoms move over 0.5 Å, by 0.18 (15%). Where the ionised vacancy barely stays at its site, how far it settles depends on the search. ", "lab_check": "Nothing that this method gives for defects in this film has been checked against measurements. Against six measured amorphous oxides with Sn or Mg, HSE06's gaps were on average 31% too narrow, and HISS's and DD-PBE0's 12 and 15% off (root mean squares). What follows is of the same method in oxides of In, Ga and Zn alone. We found no measured thermodynamic level or formation energy of this defect in an amorphous film, so those and their trends with composition are unchecked. In crystalline ZnO, each method makes the vacancy deep, with no stable +1 charge, as is observed. Its filled level's depth there was 32% (1.0 eV) less than its absorption peak's energy in HSE06, which misses our bar of 0.8 eV, and 9 to 11% less in DD-PBE0 and HISS. With no bar set, 53 neutral vacancies' filled levels in amorphous InGaZnO₄ were compared with the mean optical depths of states in two sorts of transistor, which were put down to vacancies only by comparison with DFT. On average HSE06's were 17 and 31% too shallow, DD-PBE0's 36 and 13% too deep, and HISS's within 15%. HSE06's gap of amorphous InGaZnO₄ is 21% under measured ones, and DD-PBE0's and HISS's are 8 to 9% over.", "cell": {"atoms": "In50 Si10 O95", "side_Å": 12.71, "film's_density_g/cm³": 6.14}, "site": "cell 2, site 80 (In2Si), an O that was chosen at random, apart from its cell's others", "that_O_in_the_perfect_film": {"its_metals_(and_how_many_O_each_has)": "Si at 1.63 Å (4 O), In at 2.10 Å (5 O), In at 2.12 Å (5 O)", "Bader_charge_e": -1.5, "electron's_potential_energy_over_the_mean_at_O_eV": -0.66, "atoms_within_3.5_Å_xyz": "O 0.00 0.00 0.00; Si 1.53 0.06 -0.56; In -0.67 1.46 1.36; In -0.97 -1.85 0.37; O 1.69 1.51 -1.32; O 1.63 -1.12 -1.73; O 2.54 -0.26 0.64; O -1.17 2.49 -0.63; O -2.00 -1.47 -1.41; O 0.22 -0.03 2.86; O -2.01 -0.86 1.96; O 0.65 -3.08 0.91; O -0.08 0.03 -3.30; In -0.11 2.07 -2.60; O 0.53 3.09 1.40"}, "cell's_gap_eV": {"r²SCAN": 1.44, "HSE06": 2.38, "DD-PBE0": 3.3, "HISS": 3.27, "HSE06, relaxed": 2.4}, "calculated_static_permittivity_in_the_correction": 13.7, "charges": [{"charge": "+2", "starting_structures": "28, of which 9 went to another place or bonding", "has_settled_at_another_O_site": {"its_metals_(and_how_many_O_each_has)": "In at 2.11 Å (6 O), In at 2.17 Å (6 O), In at 2.18 Å (6 O), In at 2.22 Å (6 O)", "Bader_charge_e": -1.29, "electron's_potential_energy_over_the_mean_at_O_eV": 0.56}, "from_the_chosen_site_Å": 4.66, "film's_change": {"furthest_move": "O by 2.43 Å", "move_over_0.5_Å": "4 O", "bonds_broken": "6 In–O", "bonds_made": "5 In–O and 1 Si–O"}, "atoms_within_3.5_Å_xyz": "O 1.44 0.13 -0.69; In 0.24 -2.00 -0.93; O -1.29 1.43 1.14; In 1.80 0.13 1.36; In 0.14 1.14 -2.01; In -1.51 -0.49 1.87; O -0.91 -2.15 0.78; O -0.43 -0.88 -2.54; O -2.41 0.73 -1.05; O 0.52 -0.71 2.73; O 1.85 -2.24 0.62; Si -2.48 1.89 0.14; O 0.65 3.00 -1.22; O 1.70 2.17 1.83", "formation_energy_eV": {"r²SCAN": 2.12, "HSE06": 2.05, "DD-PBE0": 2.87, "HISS": 3.01, "HSE06, relaxed": 2.16}, "of_which_the_images'_correction_in_r²SCAN_eV": 0.38, "a_lower_form_one_hop_away": {"hop": "the vacancy moves", "barrier_in_r²SCAN_eV": 1.29, "formation_energy_eV": {"r²SCAN": 1.37, "HSE06": 1.46, "DD-PBE0": 2.28, "HISS": 2.46, "HSE06, relaxed": 1.55}}, "formation_energy_at_the_chosen_site,_before_it_settles_eV": {"r²SCAN": 2.57, "HSE06": 2.71, "DD-PBE0": 3.55, "HISS": 3.82, "HSE06, relaxed": 2.8}}, {"charge": "+1", "starting_structures": "3, of which 1 gave electrons to the conduction band", "trapped_electrons": {"of_the_highest_filled_level": "Si with 3 O has 26% (and gains 0.60 e), In with 4 O has 14% (and gains 0.24 e)", "closest_of_those_metals": "Si–In at 3.03 Å, against 3.28 in the perfect film"}, "film's_change": {"furthest_move": "In by 1.23 Å", "move_over_0.5_Å": "1 In", "bonds_broken": "1 In–O", "bonds_made": "1 In–O"}, "trapped_electrons'_Kohn–Sham_level_eV": {"r²SCAN": -0.87, "HSE06": -1.47, "DD-PBE0": -2.33, "HISS": -2.16, "HSE06, relaxed": -1.45}, "formation_energy_eV": {"r²SCAN": 5.05, "HSE06": 5.15, "DD-PBE0": 5.61, "HISS": 6.01, "HSE06, relaxed": 5.16}, "of_which_the_images'_correction_in_r²SCAN_eV": 0.08}, {"charge": "0", "starting_structures": "27, of which 4 gave electrons to the conduction band", "trapped_electrons": {"of_the_highest_filled_level": "Si with 3 O has 21% (and gains 0.89 e), In with 4 O has 17% (and gains 0.49 e)", "closest_of_those_metals": "Si–In at 2.65 Å, against 3.28 in the perfect film"}, "film's_change": {"furthest_move": "In by 1.25 Å", "move_over_0.5_Å": "1 In", "bonds_broken": "1 In–O", "bonds_made": "2 In–O"}, "atoms_within_3.5_Å_xyz": "Si 1.36 -0.06 -0.54; In -0.74 -1.48 0.26; O 1.54 1.42 -1.27; O 2.41 -0.30 0.67; O 1.66 -1.16 -1.80; O -2.03 -1.34 -1.44; O -1.21 2.54 -0.78; O 0.27 -0.16 2.91; O -2.00 -0.93 1.99; In -0.47 1.78 2.57; O 0.64 -3.07 0.95; O 0.52 2.96 1.31; In -0.18 2.03 -2.61; O -0.10 0.00 -3.33", "trapped_electrons'_Kohn–Sham_level_eV": {"r²SCAN": -0.75, "HSE06": -1.38, "DD-PBE0": -2.23, "HISS": -1.98, "HSE06, relaxed": -1.49}, "formation_energy_eV": {"r²SCAN": 4.75, "HSE06": 4.59, "DD-PBE0": 4.66, "HISS": 5.11, "HSE06, relaxed": 4.58}}], "level_(+2/0)_from_the_conduction_edge_eV": {"r²SCAN": 1.32, "HSE06": 1.27, "DD-PBE0": 0.89, "HISS": 1.05, "HSE06, relaxed": 1.21}, "that_level_with_the_lower_forms_one_hop_away_eV": {"r²SCAN": 1.69, "HSE06": 1.57, "DD-PBE0": 1.19, "HISS": 1.33, "HSE06, relaxed": 1.51}, "stable_charge_at_the_conduction_edge,_before_any_hop": {"r²SCAN": "+2", "HSE06": "+2", "DD-PBE0": "+2", "HISS": "+2", "HSE06, relaxed": "+2"}, "those_methods_agree_on_it": true, "levels_with_every_charge_at_the_chosen_site_eV": {"(+2/0)": {"r²SCAN": 1.09, "HSE06": 0.94, "DD-PBE0": 0.55, "HISS": 0.64, "HSE06, relaxed": 0.89}, "(+2/+1)": {"r²SCAN": 2.48, "HSE06": 2.44, "DD-PBE0": 2.06, "HISS": 2.18, "HSE06, relaxed": 2.36}, "(+1/0)": {"r²SCAN": -0.3, "HSE06": -0.56, "DD-PBE0": -0.95, "HISS": -0.9, "HSE06, relaxed": -0.58}}, "correlation_energy_U_there,_the_second_electron's_level_less_the_first's_eV": {"r²SCAN": -2.78, "HSE06": -3.0, "DD-PBE0": -3.01, "HISS": -3.08, "HSE06, relaxed": -2.93}, "repeats": [{"method": "Exact exchange with RPA correlation in our DFT code, on r²SCAN's orbitals, with a screening cutoff of 200 eV and at the same k-point and structures. The program warns of so coarse a mesh, but in one InGaZnO₄ cell a 2×2×2 one moved a level and two barriers by under 0.01 eV (about 1% of a barrier). The gap and the edge are G₀W₀'s, on r²SCAN, with a 2×2×2 mesh and a screening cutoff of 100 eV, and the images' correction is r²SCAN's.", "cell's_gap_eV": 2.72, "level_(+2/0)_from_the_conduction_edge_eV": 0.84}], "notes": ["At charge +1, the program warns of unconfirmed_state in HSE06, DD-PBE0, HISS and relaxed HSE06.", "At charge 0, the film doesn't go back once the defect is undone, but in r²SCAN stays 0.07 eV over where it began.", "At charge +2, a plain relaxation, as the O left it, took the vacancy to another site, and lower than its form at the chosen site settled, so it settled from there instead."], "note_on_the_runs": "A run of rough relaxations has up to four, with the time of all and the steps of the longest.", "run_times": ["rough r²SCAN relaxations of a search, in our DFT code, 34 runs (154 to 155 atoms): 75 to 1,883 s each on 4 vCPUs (AMD EPYC, Intel Xeon).", "relaxations with a learned potential, and not DFT, 2 runs (154 atoms): 7 s each on one shared H100.", "r²SCAN relaxation and single point, in our DFT code, 6 runs (154 to 155 atoms): 164 to 799 s each on 8 vCPUs (AMD EPYC, Intel Xeon).", "single points in HSE06, DD-PBE0, HISS, with the search for lower states, in our DFT code, 5 runs (154 to 155 atoms): 39 to 179 s each on one H100.", "HSE06 relaxation and single point, in our DFT code, 5 runs (154 to 155 atoms): 21 to 71 s each on one H100.", "the molecule O₂ in each method, in our DFT code (2 atoms): 195 s on 8 vCPUs (AMD EPYC).", "r²SCAN force constants by finite differences, in our DFT code (155 atoms): 169 s on 8 vCPUs (AMD EPYC).", "single point with r²SCAN, then GW, in our DFT code (155 atoms): 36 s on one H100.", "single point with r²SCAN, then the RPA, in our DFT code, 2 runs (154 atoms): 83 to 84 s each on one H100.", "single points in r²SCAN, HSE06, DD-PBE0, HISS, with the search for lower states, in our DFT code (155 atoms): 157 s on one H100.", "single points in HSE06, with the search for lower states, in our DFT code (155 atoms): 50 s on one H100."]}